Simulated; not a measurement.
{"formula": "HC(NH2)2SnI3", "space_group": "Amm2", "property": "effective masses", "method": {"name": "r²SCAN without spin–orbit coupling or phonons, as the bare bands' conductivity masses, averaged over each edge's carriers at 300 K", "program": "The DFT code and BoltzTraP2 26.3.1", "known_error": "In our tests against HSE06 with spin–orbit coupling, r²SCAN's mean masses were 8% off for the electrons of 12 semiconductors and 13% off for the holes of nine, which were mostly too light."}, "notes": ["A carrier's mass is the harmonic mean over directions.", "The distance to the next band is the least at one k-point, among the states within 0.1 eV of the edge.", "Spin–orbit coupling on its heavy atoms can change the masses markedly.", "Coordinates of k are in the reciprocal axes of the conventional cell.", "The remaining notes are on the crystal's structure and ground state.", "With spin–orbit coupling a gap in r²SCAN is usually too narrow, so it needn't be nearer the real one than the gap without."], "structure": {"cell": {"a": 6.483, "b": 8.69, "c": 9.141}, "sites": [["Sn", "2a", 0, 0, 0], ["C", "2b", 0.5, 0, 0.475], ["N", "4c", 0.3226, 0, 0.5421], ["H", "2b", 0.5, 0, 0.3562], ["H", "4c", 0.1925, 0, 0.4817], ["H", "4c", 0.3104, 0, 0.6525], ["I", "2b", 0.5, 0, -0.015], ["I", "4d", 0, 0.2431, 0.2781]], "relaxed_in": "r²SCAN", "starting_structure": "a calculated one from the Materials Project"}, "values": {"electron_mass_mₑ": 0.26, "electron_masses_by_direction_mₑ": {"along a": 0.11, "along c": 0.82, "along b": 0.88}, "electron_density_of_states_mass_mₑ": 0.42, "effective_density_of_conduction_states_at_300_K_per_cm3": 6.8e+18, "conduction_bottom_at": "zone-boundary point k = (0.5, 0, 1)", "distance_to_the_next_conduction_band_eV": 0.14, "hole_mass_mₑ": 0.12, "hole_masses_by_direction_mₑ": {"along c": 0.1, "along b": 0.12, "along a": 0.13}, "hole_density_of_states_mass_mₑ": 0.11, "effective_density_of_valence_states_at_300_K_per_cm3": 8.9e+17, "valence_top_at": "zone-boundary point k = (0.5, 0, 1)", "distance_to_the_next_valence_band_eV": 1.27}, "ground_state": {"method": "r²SCAN", "program": "dft", "energy_above_hull_meV_per_atom": 58, "magnetic_order": "none"}, "notes_on_the_results": {"notes": ["The remaining notes are on the crystal's structure and ground state.", "At its size, the gap in r²SCAN is typically 20 to 40% too narrow, by our tests, and can be under half the real one."]}, "run_times": {"this_property": ["r²SCAN single point with band energies (12 atoms, 96 k-points, bands at 45 k-points): 29 s on 4 vCPUs (AMD EPYC).", "r²SCAN single point with band energies, 5 runs (12 atoms, 96 k-points): from 18 s (bands at 320 k-points) to 23 s (bands at 252 k-points) on 16 vCPUs (AMD EPYC), summing to 1.7 min.", "BoltzTraP2, band interpolation and Boltzmann transport (12 atoms, 4 bands, 670 irreducible k-points): 18 s on 4 vCPUs (Intel Xeon).", "Together these used 30 vCPU-minutes."]}}